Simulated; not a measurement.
{"formula": "ZrNiPt", "space_group": "Cmcm", "property": "Bader charges", "method": {"name": "r²SCAN, with Bader's analysis of the density", "program": "our DFT code", "known_error": "In our tests on over 100 crystals, our DFT code's and VASP's mean charges of an element differed by 0.01 e in the median, and by about 0.3 e at most, in perchlorates, where our DFT code's match a calculation with all the electrons."}, "notes": ["A Bader charge is not an oxidation state: in a salt it's usually smaller, and in an alloy it also counts how the atoms share the space.", "Our own script averages the atoms' charges, and gives any maximum of the density on a bond between two like atoms of a non-metal or metalloid to those atoms.", "Electrons between the atoms, as in an electride, count as an atom's unless the density has a maximum there.", "The values leave out spin–orbit coupling."], "structure": {"cell": {"a": 4.039, "b": 8.665, "c": 5.369}, "sites": [["Zr", "4c", 0, 0.3084, 0.25], ["Ni", "4c", 0, 0.6099, 0.25], ["Pt", "4a", 0, 0, 0]], "relaxed_in": "r²SCAN", "starting_structure": "a calculated one from the Alexandria database"}, "values": {"mean_charges_e": {"Zr": 1.73, "Ni": -0.58, "Pt": -1.15}, "mean_basin_volumes_Å3": {"Zr": 13.1, "Ni": 13.9, "Pt": 20.1}}, "ground_state": {"method": "r²SCAN", "program": "our DFT code", "energy_above_hull_meV_per_atom": 61, "magnetic_order": "none"}, "run_times": {"this_property": ["Our DFT code, r²SCAN single point with Bader charges (6 atoms, 960 k-points): 28 s on 4 vCPUs (AMD EPYC)."]}}